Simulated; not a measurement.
{"formula": "BaWF6", "space_group": "C2/m", "property": "orbital make-up of the electronic states", "method": {"name": "r²SCAN+U (U = 3 eV on W), with Löwdin's projections of the states", "program": "our DFT code", "known_error": "In our tests on eleven compounds of Cr to Ni, VASP's U, which acts on other orbitals than our DFT code's, gave the d states 1 to 9 points more of the valence edge, in one made the lowest empty state another band's, and moved the d states' centre up by up to 0.4 eV and the anion's p down by up to 0.6 in the five where those were compared, while another choice of orbitals often changes a share by 10 to 60% of itself."}, "notes": ["Our DFT code projects the states on free atoms' orbitals, made orthogonal by Löwdin's method, and our own script averages over energy, so counts and shares are approximate.", "A shell's centre is the mean energy of the middle 80% of its filled states, over all its element's atoms, and its marks are the means around their 10% and 90% points. Its count includes its share of the bonds, so a formally empty shell has one too.", "What a shell has below the lowest energy that is counted, as in the 2s bands of N, O and F, is left out, so its count can be short.", "Energies are from the valence-band top, and states are counted down to −12 eV, or −17 for Ba 5p. A shell may have gaps between its marks, so its centre is a mean and needn't be a level. Weight in a distant band can pull a mark far out, and the centre too.", "The U lowers the filled states of the shell that it acts on and raises the empty ones, so these figures depend on its size.", "The shares of the highest filled and the lowest empty state are means over any states that are degenerate with them. Those within 0.3 eV can differ, since a flatter band nearby can outweigh that state.", "The rest of the states lies in shells that aren't named, such as most elements' outer s, or in no orbital, as between the atoms. Most metals' empty p shells aren't projected on, so their neighbours' counts and shares take in part of that weight.", "The empty d shell of Ba is projected on for the shares, and not for the counts.", "The d shell of Ba is wide enough to take in part of the neighbours' states, so its weight in the filled states can be too high.", "These states are calculated without spin–orbit coupling, which would split Ba 5p and W 5d.", "The remaining notes are on the crystal's structure and ground state.", "The gap in r²SCAN+U may be too narrow, but a U on Mo or W can also open a gap in a crystal that is really a metal.", "The magnetic orders were compared without spin–orbit coupling, which is strong on W, and can change which is lowest.", "r²SCAN+U can choose the wrong magnetic order, or give one to a crystal that really has none."], "caution": "The crystal's structure or ground state is in some doubt; see the notes after the results.", "structure": {"cell": {"a": 7.445, "b": 7.945, "c": 4.639, "beta": 114.5}, "sites": [["Ba", "2a", 0, 0, 0], ["W", "2b", 0, 0.5, 0], ["F", "4i", 0.2211, 0, 0.6411], ["F", "8j", 0.0964, 0.3255, 0.8072]], "relaxed_in": "r²SCAN+U (U = 3 eV on W)", "starting_structure": "a calculated one from the Alexandria database"}, "values": {"filled_shells": {"Ba 5p": {"electrons_per_atom": 6.0, "centre_eV": -12.25, "lower_mark_eV": -12.4, "upper_mark_eV": -11.7}, "W 5d": {"electrons_per_atom": 3.3, "centre_eV": -4.12, "lower_mark_eV": -7.0, "upper_mark_eV": -0.1}, "F 2p": {"electrons_per_atom": 5.6, "centre_eV": -5.04, "lower_mark_eV": -6.7, "upper_mark_eV": -3.9}}, "shares_within_0.3_eV_of_the_valence_band_top_percent": {"W 5d": 63, "F 2p": 34, "Ba 5d": 1, "the rest": 2}, "shares_within_0.3_eV_of_the_conduction_band_bottom_percent": {"W 5d": 78, "F 2p": 19, "Ba 5d": 1, "the rest": 3}, "shares_of_the_highest_filled_state_percent": {"W 5d": 60, "F 2p": 38, "Ba 5d": 1, "the rest": 1}, "shares_of_the_lowest_empty_state_percent": {"W 5d": 80, "F 2p": 17, "Ba 5d": 2, "the rest": 1}, "other_spins_edge_below_the_valence_band_top_eV": 3.54, "other_spins_edge_above_the_conduction_band_bottom_eV": 1.01, "top_and_bottom_have_opposite_spins": false}, "ground_state": {"method": "r²SCAN+U", "program": "our DFT code", "energy_above_hull_meV_per_atom": 68, "magnetic_order": "ferromagnetic", "kind_of_order_is_decided_in_this_method": false}, "notes_on_the_results": {"notes": ["The highest energy at which Ba 5p holds most of the states is −12.11 eV, and the next band begins 4.65 eV above that.", "The remaining notes are on the crystal's structure and ground state.", "The crystal lies 68 meV per atom above another structure of this formula, one built by analogy with a form of BaCrF₆, in space group C2/m too but with its atoms arranged differently.", "The magnetic order is undecided, since the lowest states are too close to rank with confidence.", "The gap depends on the order: in r²SCAN+U and on the same k-points, another state, with opposed spins and no net moment, has a gap that is 0.09 eV wider.", "The electrons with a U may settle in several states, and this is the lowest that a search found in this cell."]}, "run_times": {"this_property": ["Our DFT code, r²SCAN+U single point with density of states, 2 runs (8 atoms, 150 k-points, 1,573-point k-mesh for the density of states, spin-polarised): 28 to 35 s each on 16 vCPUs (AMD EPYC).", "Of these, the runs added for the analysis of the shells (methods run: r²SCAN+U) used 9.3 vCPU-minutes.", "Of these, the runs added for the analysis of the band edges (methods run: r²SCAN+U) used 7.5 vCPU-minutes.", "A calculation may also rest on runs that weren't added for it."]}}